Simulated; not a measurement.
{"formula": "Na2CaWF8", "space_group": "Pmmm", "property": "effective masses", "method": {"name": "r²SCAN+U without spin–orbit coupling or phonons, as the bare bands' conductivity masses, averaged over each edge's carriers at 300 K", "program": "The DFT code and BoltzTraP2 26.3.1"}, "notes": ["A carrier's mass is the harmonic mean over directions.", "The distance to the next band is the least at one k-point, among the states within 0.1 eV of the edge.", "A density-of-states mass is that of one band with both spins which would hold as many carriers.", "Spin–orbit coupling on its heavy atoms can change the masses markedly.", "The moments are held in their order, which a real crystal may have lost at 300 K. Another order, even of nearly the same energy, can halve or double a heavy mass.", "Values are capped at 50 mₑ. A heavier mass is only rough, and the interpolation's noise can make it far too light.", "These masses can depend strongly on the U, and with the same U two codes differed by a quarter in one of our tests. Real carriers in such a crystal may hop as small polarons, which are left out.", "Coordinates of k are in the reciprocal axes of the conventional cell.", "The remaining notes are on the crystal's structure and ground state.", "The gap in r²SCAN+U may be too narrow, but a U on Mo or W can also open a gap in a crystal that is really a metal.", "The magnetic orders were compared without spin–orbit coupling, which is strong on W, and can change which is lowest.", "r²SCAN+U can choose the wrong magnetic order, or give one to a crystal that really has none."], "caution": "Some of these results are doubtful; see the notes after them.", "structure": {"cell": {"a": 3.622, "b": 5.452, "c": 7.574}, "sites": [["Na", "2q", 0, 0, 0.236], ["Ca", "1f", 0.5, 0.5, 0], ["W", "1h", 0.5, 0.5, 0.5], ["F", "2m", 0, 0.2532, 0], ["F", "2n", 0, 0.2897, 0.5], ["F", "4v", 0.5, 0.2753, 0.2844]], "relaxed_in": "r²SCAN+U (U = 3 eV on W)", "starting_structure": "a calculated one from the Alexandria database"}, "values": {"electron_mass_mₑ": 1.9, "electron_masses_by_direction_mₑ": {"along a": 0.67, "along b": 28, "along c": "over 50"}, "electron_density_of_states_mass_mₑ": 3.8, "effective_density_of_conduction_states_at_300_K_per_cm3": 1.9e+20, "conduction_bottom_at": "zone-boundary point k = (0.5, 0.5, 0)", "distance_to_the_next_conduction_band_of_its_spin_eV": 1.42, "distance_to_the_conduction_bottom_of_the_other_spin_eV": 0.73, "hole_mass_mₑ": 6.8, "hole_masses_by_direction_mₑ": {"along a": 3.1, "along b": 11, "along c": 35}, "hole_density_of_states_mass_mₑ": 4.6, "effective_density_of_valence_states_at_300_K_per_cm3": 2.5e+20, "valence_top_at": "zone-boundary point k = (0.5, 0.5, 0)", "distance_to_the_next_valence_band_of_its_spin_eV": 0.25, "distance_to_the_valence_top_of_the_other_spin_eV": 1.4}, "ground_state": {"method": "r²SCAN+U", "program": "dft", "energy_above_hull_meV_per_atom": 32, "magnetic_order": "ferromagnetic", "kind_of_order_is_decided_in_this_method": false}, "notes_on_the_results": {"notes": ["Electrons, whose edge lies at the zone-boundary point k = (0.5, 0.5, 0): 0.67 mₑ along a, 27.5 along b and 220 along c, with a harmonic mean of 1.95. Their density-of-states mass, that of one band with both spins which would hold as many carriers as all their valleys do, is 3.79 mₑ. At the edge's own wavevector, the next band of its spin lies 1.75 eV higher. Among the states within 0.1 eV of the edge, that vertical distance falls to about 1.42 eV. The other spin's edge lies about 0.73 eV higher.", "The remaining notes are on the crystal's structure and ground state.", "The magnetic order is undecided, since the lowest states are too close to rank with confidence.", "The gap depends on the order: in r²SCAN+U and on the same k-points, another state, with opposed spins and no net moment, has a gap that is 0.08 eV wider.", "A U works against bonds between atoms of Mo or W, and favours moments in their place. In this crystal, atoms of Mo or W have moments, and their polyhedra share edges or faces. Not all such neighbours really bond. But if these do, their moments, their couplings and the gap may be false, and a form with shorter bonds may be more stable."], "on_the_method": {"known_error": "We have no test on magnets or on bands as narrow as its holes', whose masses depend strongly on the functional and the U, and whose real carriers often hop as small polarons."}}, "run_times": {"this_property": ["r²SCAN+U single point with band energies, 5 runs (12 atoms, 256 k-points, spin-polarised): from 12 s to 27 s (both of those: bands at 320 k-points) on 16 vCPUs, summing to 98 s.", "BoltzTraP2, band interpolation and Boltzmann transport (12 atoms, 3 bands, 581 irreducible k-points): 9 s on 4 vCPUs (AMD EPYC).", "Together these used 27 vCPU-minutes."]}}